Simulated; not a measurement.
{"formula": "Na6FeCl8", "space_group": "Fm-3m", "property": "altermagnetism and spin splitting", "method": {"name": "r²SCAN+U (U = 2.5 eV on Fe)", "program": "dft", "known_error": "Its classing of a given order agreed with a second analysis for all 137 antiferromagnets in our tests, so it is as sure as the calculated order and structure."}, "notes": ["These values belong to the calculated collinear order, which may well not be the real one, and another order would have others.", "The remaining notes are on the crystal's structure and ground state.", "In our tests on five chlorides and bromides, the gap in r²SCAN with a U was up to 1.5 eV too narrow.", "r²SCAN+U can choose the wrong magnetic order, or give one to a crystal that really has none."], "caution": "The crystal's structure or ground state is in some doubt; see the notes after the results.", "structure": {"cell": {"a": 11.142}, "sites": [["Na", "24d", 0, 0.25, 0.25], ["Fe", "4a", 0, 0, 0], ["Cl", "8c", 0.25, 0.25, 0.25], ["Cl", "24e", 0.2266, 0, 0]], "relaxed_in": "r²SCAN+U (U = 2.5 eV on Fe)", "starting_structure": "a calculated one from the Materials Project"}, "values": {"is_altermagnet": false, "largest_spin_moment_within_a_sphere_μB": 3.64}, "ground_state": {"method": "r²SCAN+U", "program": "dft", "energy_above_hull_meV_per_atom": 0, "magnetic_order": "antiferromagnetic", "kind_of_order_is_decided_in_this_method": false}, "notes_on_the_results": {"notes": ["In the calculated order, spins are opposed in all of the Fe–Fe pairs at 7.86 Å and in 3/5 at 7.88 Å. The real crystal's pattern can be another.", "It isn't an altermagnet, since a translation takes one spin's atoms to the other's, which makes the two spins' bands the same at every k-point. None of the orders that were searched is one.", "The remaining notes are on the crystal's structure and ground state.", "The magnetic order is undecided, since the lowest states are too close to rank with confidence. The spins lie 7.9 Å or more apart and hardly couple, so they would be paramagnetic at all but the lowest temperatures.", "The gap depends on the order: in r²SCAN+U and on the same k-points, another state, with a net moment of 4.0 μB per formula unit, has a gap that is 0.07 eV narrower."]}}